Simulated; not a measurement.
{"formula": "Ba2Cu3O4Cl2", "space_group": "I4/mmm", "property": "relaxed structure and ground state", "method": {"name": "r²SCAN", "program": "dft", "in_general": "The crystal is relaxed with density functional theory in a plane-wave PAW code, using r²SCAN, a meta-GGA functional, with spin. DFT starts from a learned potential's guess (PET-MAD or PET-OMat) where that lies near the starting structure, and from the starting structure too where the guess goes far. A few collinear magnetic orders are tried wherever a moment survives, and the relaxation keeps the starting symmetry unless such an order lowers it. All this is at 0 K, for perfectly ordered crystals, without zero-point energy, spin–orbit coupling, a Hubbard U or long-range dispersion forces.", "caveats": ["The ground state's runs didn't search the filling of the open d or f shell, so a state of lower energy, perhaps with a gap, may have been missed."]}, "structure": {"cell": {"a": 5.495, "c": 14.151}, "sites": [["Ba", "4e", 0, 0, 0.3623], ["Cu", "2a", 0, 0, 0], ["Cu", "4c", 0, 0.5, 0], ["O", "8h", 0.2475, 0.2475, 0], ["Cl", "4d", 0, 0.5, 0.25]], "relaxed_in": "r²SCAN", "starting_structure": "a measured one from the Crystallography Open Database", "before_relaxation": {"space_group": "I4/mmm", "cell": {"a": 5.517, "c": 13.808}, "sites": [["Ba", "4e", 0, 0, 0.36], ["Cu", "2a", 0, 0, 0], ["Cu", "4c", 0, 0.5, 0], ["O", "8h", 0.25, 0.25, 0], ["Cl", "4d", 0, 0.5, 0.25]]}}, "values": {"volume_Å3_per_atom": 19.42, "density_g_per_cm3": 4.66, "formation_energy_eV_per_atom": -1.778, "cohesive_energy_eV_per_atom": 4.48, "band_gap_eV": 0.0, "magnetic_order": "ferrimagnetic", "net_spin_moment_μB_per_formula_unit": 0.96, "largest_atomic_spin_moment_μB": 0.63}, "measured": ["Measured at an unlisted temperature: a = 5.517 Å and c = 13.808 Å (Kipka and Müller-Buschbaum, Zeitschrift für anorganische und allgemeine Chemie, 1976; COD 2002172). The relaxed volume is 1.7% larger. In the measured cell, the relaxed fractional coordinates put every atom within 0.04 Å of its measured place."], "notes_on_the_results": {"notes": ["Relaxed Ba₂Cu₃O₄Cl₂: space group I4/mmm, 11 atoms in the primitive cell, 19.42 Å³ per atom, 4.66 g/cm³", "Neighbours: Ba has 4 O at 2.77 Å and 4 Cl at 3.17 Å. Cu1 has 4 O at 1.92 Å [CuO₄ square]. Cu2 has 4 O at 1.94 Å [CuO₄ square]. O has 3 Cu (1 at 1.92 and 2 at 1.94 Å) and 2 Ba at 2.77 Å. Cl has 4 Ba at 3.17 Å. The shortest Cu–Cu distance is 2.75 Å, Ba–Cu 3.37 Å and Ba–Ba 3.90 Å.", "Formation energy: −1.778 eV per atom, from bcc Ba (space group Im-3m), fcc Cu (space group Fm-3m), O₂ molecules and Cl₂ molecules.", "Magnetism: undecided, since the lowest states are too close to rank with confidence. One has opposed spins and no net moment, and the results here are for another, which is ferrimagnetic, with a net moment of 0.96 μB per formula unit (μ₀M = 0.052 T). Spins are opposed in half of the Cu1–Cu2 pairs at 2.75 Å and in all of the Cu2–Cu2 pairs at 3.89 Å. The pairs that O bridges at over 140° are Cu–O–Cu at 3.89 Å (179°), all opposed. The moments within atomic spheres, whose radii are about 0.4 of each atom's shortest bond and so grow with it, are Cu1 0.63, Cu2 ±0.50, O 0.08 μB.", "This is the lowest state found from 13 collinear starts. On the structure relaxed from parallel spins, rougher runs with fewer k-points give the states these energies in meV per Cu, by the share of pairs that are opposed: half of Cu1–Cu2 at 2.75 Å, all of Cu2–Cu2 at 3.88 Å and none at 7.11 Å, −39; this order (half of Cu1–Cu2 at 2.75 Å, all of Cu2–Cu2 at 3.88 Å and all at 7.11 Å), −39; parallel (0.5 μB on only 1/3 of the Cu), 0. With each relaxed and with the full k-points, this state lies 44 meV per Cu below parallel spins. The list leaves out further states, from 0.0 up.", "Band gap (r²SCAN): none, as the valence and conduction bands overlap, by at least 0.15 eV. The density of states at the Fermi level, averaged over about 0.1 eV, is 0.11 per eV per atom. Its spin polarisation is 51%, in favour of the majority spin. It is on the verge of being a half-metal, and isn't counted as one: the minority spin has a gap of 0.57 eV, with the Fermi level within 0.05 eV of its upper edge."]}, "run_times": {"this_calculation": ["r²SCAN single point, 13 runs: from 6 s (11 atoms, 100 k-points, light settings) to 19 s (11 atoms, 75 k-points, spin-polarised) on 4 vCPUs (AMD EPYC), summing to 2.4 min.", "r²SCAN single point, 6 runs (spin-polarised): from 11 s to 30 s (both of those: 22 atoms, 64 k-points, light settings) on 16 vCPUs (AMD EPYC), summing to 2.0 min.", "r²SCAN relaxation, 3 runs (spin-polarised): from 13 s (11 atoms, 200 k-points, 6 steps) to 28 s (22 atoms, 100 k-points, 5 steps) on 16 vCPUs, summing to 58 s.", "r²SCAN single point with band energies, 4 runs (11 atoms, 400 k-points, spin-polarised): from 13 s (bands at 9 k-points) to 44 s (bands at 15 k-points) on 16 vCPUs, summing to 2.3 min.", "Together these used 93 vCPU-minutes."]}}